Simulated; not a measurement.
{"formula": "K2GeF6", "space_group": "P6_3mc", "property": "large polarons", "method": {"name": "r²SCAN, by Fröhlich's model and Feynman's solution of it, from the band masses, the Born charges and the vibrations at Γ", "program": "dft", "known_error": "In our tests on six simple semiconductors and halides, the electrons' coupling lay within 20% of the value that follows from measurements in five (listed by Devreese, arXiv:cond-mat/0004497) and was half of it in CuCl (whose measured phonon we took from memory), and holes, edges of d or f bands and compounds of Pb, Bi or Po weren't tested."}, "notes": ["Masses are in electron masses, at the polar phonons' energy from each band edge, and α is the Fröhlich coupling. The model leaves out short-range forces, which can trap a carrier whatever its α.", "The remaining notes are on the crystal's structure and ground state.", "The gap of a halide in r²SCAN is typically 25 to 35% too narrow, by our tests."], "caution": "Some of these results are doubtful; see the notes after them.", "values": {"electron_frohlich_coupling": 5.49, "electron_polaron_binding_meV": 213, "electron_polaron_mass_m_e": 3.4, "hole_frohlich_coupling": 19.0, "hole_polaron_binding_meV": null, "hole_polaron_mass_m_e": null, "mean_longitudinal_polar_phonon_meV": 36}, "structure": {"cell": {"a": 5.696, "c": 9.26}, "sites": [["K", "2a", 0, 0, 0], ["K", "2b", "1/3", "2/3", 0.2237], ["Ge", "2b", "1/3", "2/3", 0.8402], ["F", "6c", 0.1811, 0.8189, 0.7327], ["F", "6c", 0.4817, 0.5183, 0.9546]], "relaxed_in": "r²SCAN", "starting_structure": "a calculated one from the Materials Project"}, "ground_state": {"method": "r²SCAN", "program": "dft", "energy_above_hull_meV_per_atom": 0, "magnetic_order": "none"}, "notes_on_the_results": {"notes": ["ε∞ is 1.99 and ε₀ is 5.90, and 1/ε∞ − 1/ε₀, as a mean over directions, is 0.334. The longitudinal polar modes that screen most lie between 21 and 80 meV. One mean stands for them only roughly.", "Electrons, at Γ: the conductivity mass is 0.65, and α uses ⟨√m⟩² = 0.65. Summed over the polar modes, α is 5.49, and with a mean phonon of 36 meV the length √(ħ/2mω) is 12.8 Å. The polaron is bound by 213 meV, and its mass is 3.4.", "Holes, at Γ: the conductivity mass is 10, and α uses ⟨√m⟩² = 7.8, over 3 bands. Summed over the polar modes, α is 18.96, and with a mean phonon of 36 meV the length √(ħ/2mω) is 3.7 Å. The polaron is bound by 1470 meV, and its mass is 25000. The bands' mixing, which is left out, would make the polaron heavier. By direction and band, the masses run from about 3.6 to 23 or more, so one mass stands for them only roughly. The polaron's binding and mass count as no value, since so strongly coupled a carrier may well trap itself and hop, which a large polaron's model doesn't describe."]}, "run_times": {"this_property": ["r²SCAN DFPT Γ-point phonons, permittivity and Born charges with their ground state (18 atoms, 48 k-points, further k-points of its own for the field's response): 4 s on one H100 GPU.", "r²SCAN single point with band energies (18 atoms, 48 k-points, bands at 42 k-points): 17 s on 4 vCPUs (AMD EPYC).", "Together these used 68 vCPU-seconds and 4 s of an H100."]}}